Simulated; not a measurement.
{"formula": "MgCr3Pd12", "space_group": "P4/mmm", "property": "relaxed structure and formation energy", "method": {"name": "r²SCAN", "program": "dft", "known_error": "On magnetic metals in our tests, it missed measured formation enthalpies by 0.08 eV per atom and volumes by 2% on average. Its competing phases and elements may have used any of our builds. Put on one zero, their energies agreed within 0.13 meV per atom in nine of ten, but about one magnetic run in fifty ended in another state."}, "notes": ["A learned potential took the relaxation's first steps, and DFT finished it. No distortion of lower symmetry was looked for, except any that an order of spins or orbitals brings, so the crystal may be unstable against one.", "The hull is built from a list of measured and predicted phases of these elements, in the same method. Most of those were relaxed by a learned potential and then loosely by DFT, which in a few left the potential's cell as it was.", "In our tests the cohesive energies of 22 transition metals missed by 0.4 eV per atom on average, and a compound carries its elements' errors in proportion.", "The states at the Fermi level are averaged over about 0.1 eV.", "A label such as Cr1 counts that element's sites, in the structure's order.", "Our list of phases has no other structure of this formula, so none was compared.", "r²SCAN puts the magnetic metals Cr, Fe and Co too low in energy beside many of their compounds, so one that has been made can seem unstable, most of all where that element is among its competing phases. In our tests, the formation energies of CoSb, Co₂P, Zr₂Co, HfCo₂, FeGe, FeSi and Cr₃Si lay about 0.1 to 0.2 eV per atom above measured ones, but those of Pt's alloys with Cr or Fe (CrPt₃, FePt, FePt₃ and Fe₃Pt) lay about as far below.", "r²SCAN can give a metal moments that are too large, or that the real one lacks, and can choose the wrong order."], "structure": {"cell": {"a": 3.901, "c": 15.621}, "sites": [["Mg", "1a", 0, 0, 0], ["Cr", "1b", 0, 0, 0.5], ["Cr", "2g", 0, 0, 0.2507], ["Pd", "1c", 0.5, 0.5, 0], ["Pd", "1d", 0.5, 0.5, 0.5], ["Pd", "2h", 0.5, 0.5, 0.2515], ["Pd", "4i", 0, 0.5, 0.1275], ["Pd", "4i", 0, 0.5, 0.3756]], "relaxed_in": "r²SCAN", "before_relaxation": {"source": "a calculated one from the Alexandria database", "space_group": "P4/mmm", "cell": {"a": 3.92, "c": 15.706}, "sites": [["Mg", "1a", 0, 0, 0], ["Cr", "1b", 0, 0, 0.5], ["Cr", "2g", 0, 0, 0.2527], ["Pd", "1c", 0.5, 0.5, 0], ["Pd", "1d", 0.5, 0.5, 0.5], ["Pd", "2h", 0.5, 0.5, 0.2524], ["Pd", "4i", 0, 0.5, 0.1294], ["Pd", "4i", 0, 0.5, 0.376]]}}, "values": {"formation_energy_eV_per_atom": -0.238, "energy_above_hull_meV_per_atom": 0, "cohesive_energy_eV_per_atom": 4.07, "band_gap_eV": 0.0, "states_at_fermi_level_per_eV_per_atom": 1.21, "unenhanced_sommerfeld_coefficient_mJ_per_K2_per_mol_of_atoms": 2.86, "density_g_per_cm3": 10.18, "volume_Å3_per_atom": 14.86, "magnetic_order": "antiferromagnetic", "kind_of_order_is_decided_in_this_method": true, "net_moment_μB_per_formula_unit": 0.0, "dimensions_of_bonding": 3, "is_polar": false, "nearest_neighbours_Å": {"Cr–Pd": 2.74, "Pd–Pd": 2.75, "Mg–Pd": 2.76}, "neighbours": {"Mg": "12 Pd (4 at 2.76 and 8 at 2.79 Å) [cuboctahedron]", "Cr1 and Cr2": "12 Pd at 2.74 to 2.76 Å [cuboctahedron]", "Pd1": "4 Mg at 2.76 Å and 8 Pd at 2.79 Å [cuboctahedron]", "Pd2, Pd3 and Pd5": "8 Pd at 2.75 to 2.76 Å and 4 Cr at 2.75 to 2.76 Å [cuboctahedron]", "Pd4": "2 Cr at 2.74 Å, 8 Pd (2 at 2.75, 4 at 2.76 and 2 at 2.79 Å) and 2 Mg at 2.79 Å [cuboctahedron]"}, "shortest_distances_of_other_pairs_Å": {"Cr–Cr": 3.89, "Mg–Mg": 3.9, "Mg–Cr": 3.92}, "lowest_mixture_of_other_formulas": [{"formula": "CrPd3", "space_group": "Pm-3m", "share_of_atoms": 0.75, "formation_energy_eV_per_atom": -0.161, "structure_is_from": "the Materials Project"}, {"formula": "MgPd3", "space_group": "I4/mmm", "share_of_atoms": 0.25, "formation_energy_eV_per_atom": -0.471, "structure_is_from": "the Materials Project"}], "energy_above_that_mixture_meV_per_atom": 0}, "notes_on_the_results": {"notes": ["The formation energy is relative to hcp Mg, antiferromagnetic bcc Cr and fcc Pd (ferromagnetic in r²SCAN, unlike the real metal; the moments lower that metal by about 10 meV per Pd atom)."]}, "run_times": {"relaxation_and_ground_state": ["The learned potential PET-OMat, first guess at the structure, which DFT may not use (16 atoms): 10 s on 4 vCPUs (AMD EPYC).", "r²SCAN single point, 5 runs (16 atoms, spin-polarised): from 30 s (32 k-points) to 56 s (196 k-points, light settings) on 4 vCPUs (Intel Xeon), summing to 3.7 min.", "r²SCAN single point, 13 runs (spin-polarised): from 9 s (16 atoms, 256 k-points, light settings) to 2.1 min (32 atoms, 400 k-points) on 16 vCPUs, summing to 10 min.", "r²SCAN relaxation, 3 runs (spin-polarised): from 26 s (16 atoms, 196 k-points, 5 steps) to 90 s (32 atoms, 100 k-points, 4 steps) on 16 vCPUs, summing to 2.5 min.", "r²SCAN single point with band energies (32 atoms, 400 k-points, bands at 65 k-points, spin-polarised): 89 s on 16 vCPUs (AMD EPYC).", "Together these used 4.1 vCPU-hours."]}}